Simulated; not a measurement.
{"formula": "RbVO(P2O7)", "space_group": "P2_1/c", "property": "spin–orbit splittings at the band edges", "method": {"name": "r²SCAN with spin–orbit coupling", "program": "dft", "known_error": "In our tests on 11 semiconductors with no atom heavier than tellurium, r²SCAN's split-off energies were typically 5% under the measured ones (in Carrier and Wei, arXiv:cond-mat/0403409), while its gaps are usually too narrow, and its spin splittings have had only one test against measurement (Sakano et al., arXiv:1205.3005)."}, "notes": ["The bands, and so the gap, were made self-consistent with spin–orbit coupling, with no atom moved.", "The crystal has an inversion, which with time reversal keeps every level twofold, so no band's spins are split.", "Coordinates of k are in the reciprocal axes of the conventional cell.", "The remaining notes are on the crystal's structure and ground state.", "In our tests on thirteen oxides of pentavalent V, the gap in r²SCAN was from 13% narrower than the measured one to 30% wider, and more often wider."], "caution": "The crystal's structure or ground state is in some doubt; see the notes after the results.", "values": {"r²SCAN_gap_without_the_coupling_eV": 2.2, "r²SCAN_gap_with_the_coupling_eV": 2.2, "valence_top_at": "Γ", "conduction_bottom_at": "zone-boundary point k = (0, 0.5, 0)", "valence_spin_splitting_meV": 0, "valence_spin_splitting_coefficient_α_eV_Å": 0, "conduction_spin_splitting_meV": 0, "conduction_spin_splitting_coefficient_α_eV_Å": 0}, "structure": {"cell": {"a": 4.694, "b": 9.078, "c": 16.617, "beta": 91.62}, "sites": [["Rb", "4e", 0.1487, 0.1654, 0.4187], ["V", "4e", 0.1033, 0.0851, 0.1656], ["P", "4e", 0.3515, 0.0879, 0.7416], ["P", "4e", 0.4077, 0.7043, 0.9002], ["O", "4e", 0.0356, 0.0229, 0.8981], ["O", "4e", 0.0958, -0.0185, 0.7415], ["O", "4e", 0.1615, 0.739, 0.3459], ["O", "4e", 0.2846, 0.253, 0.2554], ["O", "4e", 0.3501, 0.1825, 0.0922], ["O", "4e", 0.3201, 0.6427, 0.9781], ["O", "4e", 0.4141, 0.5335, 0.7003], ["O", "4e", 0.4647, 0.0686, 0.6516]], "relaxed_in": "r²SCAN", "starting_structure": "a measured one from the Crystallography Open Database"}, "ground_state": {"method": "r²SCAN", "program": "dft", "energy_above_hull_meV_per_atom": 0, "magnetic_order": "none"}, "notes_on_the_results": {"notes": ["Without the coupling, neither edge is a threefold level that lies clear of the other bands, so no split-off energy is given.", "The remaining notes are on the crystal's structure and ground state.", "Learned potentials relaxed some other structures of this formula and put them higher, and DFT didn't calculate them, so one may still be lower."]}, "run_times": {"this_property": ["r²SCAN+SOC single point with band energies (48 atoms, 16 k-points, with a search for the band edges over many further k-points): 37 s on 16 vCPUs (AMD EPYC)."]}}